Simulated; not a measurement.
{"material": "perovskite SrTiO₃ with 4 Ca for Sr in 8 formula units, with its cations in a quasi-random order, as a (001) film at +2% biaxial strain", "wanted": "its permittivity, soft modes and gap, as a capacitor's dielectric", "series": ["perovskite SrTiO₃ with 4 M for Sr in 8 formula units, with its cations in a quasi-random order, as a (001) film at +2% biaxial strain: M changes", "perovskite SrTiO₃ with 4 Ca for Sr in 8 formula units, with its cations in a quasi-random order, as a (001) film under biaxial strain: the strain changes", "perovskite SrTiO₃ with 4 Ca for Sr in 8 formula units, with its cations in a quasi-random order, as a (hkl) film at +2% biaxial strain: the film's plane changes"], "method": "Plane-wave PAW DFT in VASP 6.6.1 (a patched build, r10), at 0 K and without spin, in a neutral periodic cell, Sr₄Ca₄Ti₈O₂₄. It has a cutoff of 600 eV, mostly the GW potentials, a correction for Pulay stress, and 8 k-points, moved a quarter of a step off Γ. Its cations' order is the one in that cell whose pair correlations are nearest to a random alloy's. The learned potential PET-MAD searched for distortions from 33 shaken starts, and PBEsol relaxed its lowest minimum. As the cell repeats, its added Ca atoms form an endless network of sites under 4 Å apart. Each functional relaxed the atoms and the lattice itself, and went on downhill wherever a vibration at Γ was unstable, alone or with a strain, whose stiffness was taken from the learned potential. So only distortions with this cell's period were tried. The film is a bulk cell with no surfaces, which can stretch and shear out of its plane. Its strain is counted from the stress-free cell's lattice in the same functional, made cubic at its own volume, and is positive in tension. Force constants are by central differences: along all 117 directions in PBEsol, and along the soft and polar ones (18 in r²SCAN+rVV10 and 17 in the LDA) in the others, with PBEsol's between the rest. Optical permittivities and Born charges are by perturbation theory, which VASP doesn't have for meta-GGAs. So each permittivity that is labelled r²SCAN+rVV10 has that functional's structure and forces, but PBEsol's optical part and Born charges on that structure. For fields of 1 MV/cm, the atoms are relaxed at fixed strain under the field's forces on their zero-field Born charges, with the symmetry that the field leaves. Gaps are on a finer mesh through Γ. A hybrid's is for the r²SCAN+rVV10 structure, as PBEsol's gap there plus the hybrid's change from it on a coarse mesh. The dielectric-dependent hybrid is PBE0 with its share of exact exchange set to 1 over PBEsol's mean optical permittivity there.", "definitions": "Permittivities are relative and at fixed strain, for one domain with classical ions at 0 K, and have no part from moving walls, hopping defects or carriers. a, b and c are the conventional axes of the ideal perovskite structure, as this cell deforms them. Where it shears them, values along a, b and c are along the three perpendicular directions that lie nearest to them. A mean is a third of the trace. A numerical range is for every force constant being 0.1 eV/Å² stiffer or softer, and a permittivity is given as over a value where a direction that carries a dipole is too flat to resolve. The permittivity between two fields is the change in electric displacement over the change in field, each applied to the relaxed cell. An axis's soft mode is the lowest transverse vibration that gives at least a tenth of the ions' permittivity along it, or else the one that gives most. Where several give about a tenth, a slight change in the forces can change which that is. Even with no strain, a film's plane can split equal vibrations, and so their share. A negative frequency is an imaginary one. A polar distortion is one that allows a polarisation which the ions on their ideal sites wouldn't, and may be only a dopant's off-centring. Shifts are from the nearest ideal sites, less the anions' mean shift. Their polarisation has no part from the electrons, and includes that of the atoms that move around a dopant or vacancy, which isn't ferroelectricity. Space groups hold within 0.012 Å, and coordinations are Hoppe's effective ones. A cell's framework is the bonds of the cations on Ti's sites, up to 1.3 times each one's mean length. The cell counts as its phase while it keeps most of the ideal framework's bonds, gains few others, and keeps roughly its shape, so it may be tilted, distorted, or rebuilt around a dopant.", "known_errors": ["Against measurements, where the first method is judged by marks that were set beforehand. In these checks alone, a cell with any polar distortion counts as having a 1/ε of 0, since none of the measured crystals is ferroelectric.", "1/ε of titanates and KTaO₃ at room temperature, in r²SCAN+rVV10, PBEsol and the LDA: 5 values are off by a mean 46%, 61% and 32%, or with signs −43%, −61% and −12% (mark 20%). That misses. Scored again afterwards, with each polar cell's own permittivity: 5 values are off by a mean 36%, 42% and 32%, or with signs −33%, −41% and −12%.", "1/ε of rutile, titanates and BaZrO₃ under 50 K, in r²SCAN+rVV10, PBEsol and the LDA: 6 values are off by a mean 32%, 49% and 31%, or with signs −27%, −49% and −2.7% (mark 20%). That misses.", "1/ε between undoped oxides or their axes, in r²SCAN+rVV10, PBEsol and the LDA: 20 changes are off by 23%, 24% and 26% of their mean size (mark 50%); the sign is right in 20, 20 and 20 of 20 (mark 80%). That passes. Scored again afterwards, with each polar cell's own permittivity: 20 changes are off by 24%, 26% and 26% of their mean size; the sign is right in 20, 19 and 20 of 20.", "1/ε with doping or alloying, in rutile, perovskites and MgO, where Al in rutile has only a sign, in r²SCAN+rVV10, PBEsol and the LDA: 7 changes are off by 132%, 122% and 136% of their mean size (mark 50%); the sign is right in 8, 5 and 7 of 10 (mark 80%). That misses. Scored again afterwards, with each polar cell's own permittivity: 7 changes are off by 62%, 72% and 63% of their mean size; the sign is right in 8, 6 and 7 of 10.", "Whether a crystal, alloy or strained film is ferroelectric when cold, in r²SCAN+rVV10, PBEsol and the LDA: it's right in 17, 15 and 17 of 19 (mark 80%). That passes.", "Anatase's soft mode under strain, with no measurement on strained rutile, in r²SCAN+rVV10, PBEsol and the LDA: 3 changes are off by 113%, 121% and 62% of their mean size (mark 50%); the sign is right in 3, 3 and 3 of 3 (mark 100%). That misses.", "SrTiO₃'s permittivity between ±1 MV/cm at room temperature, from a fit that is probably extrapolated, and which of two directions in rutile a field lowers more, in r²SCAN+rVV10, PBEsol and the LDA: 1 value is off by 39%, 54% and 17%, or with signs 39%, 54% and 17% (mark 30%); the sign is right in 1, 1 and 1 of 1 (mark 100%). That misses.", "Undoped oxides' soft modes at room temperature, in r²SCAN+rVV10, PBEsol and the LDA: 11 values are off by a mean 17%, 27% and 15%, or with signs −14%, −27% and −9% (mark 15%). That misses.", "Lattice constants from rutile to RuO₂, IrO₂ and SnO₂, in r²SCAN+rVV10, PBEsol and the LDA: 6 changes are off by 10%, 17% and 16% of their mean size (mark 20%); the sign is right in 6, 6 and 6 of 6 (mark 100%). That passes.", "Undoped oxides' lattice constants at room temperature, in r²SCAN+rVV10, PBEsol and the LDA: 12 values are off by a mean 0.2%, 0.3% and 1.2%, or with signs −0.2%, −0.3% and −1.2% (mark 0.5%). That passes.", "Undoped oxides' optical permittivity, which for the first method is PBEsol's on its structure, in r²SCAN+rVV10, PBEsol and the LDA: 7 values are off by a mean 15%, 16% and 15%, or with signs 15%, 16% and 15% (mark 10%). That misses.", "Undoped oxides' gaps, mostly optical ones, in HSE06, the dielectric-dependent hybrid, r²SCAN+rVV10, PBEsol and the LDA: 18 values are off by a mean 8%, 6%, 29%, 42% and 40%, or with signs −2.6%, 3.0%, −29%, −42% and −40% (mark 10%); 11 changes are off by 38%, 20%, 38%, 48% and 43% of their mean size (mark 50%); the sign is right in 10, 11, 10, 9 and 10 of 11 (mark 80%). That passes.", "Undoped SrTiO₃ is slightly ferroelectric here in r²SCAN+rVV10 and PBEsol, but not in the LDA, so a change that undoes this can raise its permittivity. The real crystal isn't polar even when cold, because of its ions' quantum motion, which is left out here.", "A ferroelectric cell's permittivity is that of one frozen domain. So a dopant or strain that makes it more polar can lower it here, and yet raise it at room temperature, by bringing the Curie point nearer. No such permittivity has a check against measurements.", "A finer k-mesh moved a soft mode's force constant by up to 0.1 eV/Å² in rutile, anatase and SrTiO₃, which is about 3% of a permittivity of 100, and 30% of one of 1,000. Equivalent axes can differ by as much. Four cases were repeated whole on finer meshes, which moved their gaps by under 1%.", "In the first 63 repeats in Quantum ESPRESSO, with other potentials, PBEsol's 1/ε differed by a median 3%. Soft crystals differed more: KTaO₃'s permittivity was about 330 here and 2,500 there, and BaO's 109 and 75.", "A doped cell is one arrangement, and not an average over them. So the arrangement, and the cell's shape, can decide the sign of a change, and of a trend with the share.", "The learned potential slightly favours polar forms. Of the first 135 cells that were searched again from another seed, two ended lower, by 1 and 4 meV per formula unit. "], "doubts": ["Some of these results are doubtful; see the notes after them."], "static_permittivity_along_a_b_c": {"r²SCAN+rVV10": [33.4, 89.0], "PBEsol": [33.6, 68.6], "LDA": [94.9]}, "principal_static_permittivities": {"r²SCAN+rVV10": [29.2, 93.2], "PBEsol": [29.1, 73.1], "LDA": [31.1, 98.2]}, "optical_permittivity_along_a_b_c": {"PBEsol on the r²SCAN+rVV10 structure": [5.35, 5.65, 5.92], "PBEsol": [5.32, 5.57, 5.87], "LDA": [5.46, 5.76, 5.99]}, "normal to the film": {"static_permittivity's_numerical_range": {"r²SCAN+rVV10": [62.6, 66.5], "PBEsol": [62.1, 66.0], "LDA": [59.0, 62.6]}, "permittivity_between_fields_of_±1_MV_per_cm": {"PBEsol": 64.1, "LDA": 61.0}, "polarisation_gained_in_each_field_uC_per_cm2": {"r²SCAN+rVV10": [5.62, 5.62], "PBEsol": [5.58, 5.58], "LDA": [5.31, 5.31]}, "energy_stored_in_each_field_J_per_cm3": {"r²SCAN+rVV10": [2.81, 2.81], "PBEsol": [2.79, 2.79], "LDA": [2.65, 2.65]}}, "soft_mode_along_a_b_c_per_cm": {"r²SCAN+rVV10": [184, 69, 106], "PBEsol": [162, 70, 103], "LDA": [126, 66, 103]}, "its_share_of_the_ions'_permittivity": {"r²SCAN+rVV10": [0.11, 0.51, 0.21], "PBEsol": [0.16, 0.41, 0.21], "LDA": [0.14, 0.52, 0.22]}, "the_cell's_lowest_and_highest_optical_vibration_per_cm": {"PBEsol": [45, 804]}, "gap_eV": {"r²SCAN+rVV10": 2.67, "PBEsol": 2.34, "LDA": 2.23, "HSE06": 3.83, "dielectric-dependent hybrid": 3.9}, "dielectric-dependent_hybrid's_share_of_exact_exchange": 0.177, "space_group": {"r²SCAN+rVV10": "Pm, with a polar distortion", "PBEsol": "Pm, with a polar distortion", "LDA": "Pm, with a polar distortion"}, "a_b_c_A": {"r²SCAN+rVV10": [3.945, 3.945, 3.794], "PBEsol": [3.94, 3.94, 3.788], "LDA": [3.899, 3.899, 3.753]}, "angles_deg": {"r²SCAN+rVV10": [90.0, 90.0, 90.0], "PBEsol": [90.0, 90.0, 90.0], "LDA": [90.0, 90.0, 90.0]}, "volume_per_formula_unit_A3": {"r²SCAN+rVV10": 59.04, "PBEsol": 58.82, "LDA": 57.06}, "mean_polar_shift_of_Ti_along_a_b_c_A": {"r²SCAN+rVV10": [-0.176, 0.098, 0.0], "PBEsol": [-0.179, 0.113, 0.0], "LDA": [-0.167, 0.089, 0.0]}, "mean_angle_at_the_anions_that_join_octahedra_deg": {"r²SCAN+rVV10": 160.4, "PBEsol": 159.5, "LDA": 159.5}, "as_a_film": {"normal_along_a_b_c": [0.0, 0.0, 1.0], "mean_stress_in_the_plane_GPa": {"r²SCAN+rVV10": 3.7, "PBEsol": 3.3, "LDA": 4.2}, "energy_over_the_stress-free_cell_meV_per_formula_unit": {"r²SCAN+rVV10": 28.3, "PBEsol": 24.9, "LDA": 29.9}}, "what_explains_them_in_r²SCAN+rVV10": {"by_element": {"Sr": {"mean_bond_A": 2.692, "shortest_bond_A": 2.472, "coordination": 10.2, "largest_shift_A": 0.18, "mean_PBEsol_born_charge_along_a_b_c_e": [2.67, 2.58, 2.45]}, "Ca": {"mean_bond_A": 2.508, "shortest_bond_A": 2.355, "coordination": 7.9, "largest_shift_A": 0.55, "mean_PBEsol_born_charge_along_a_b_c_e": [2.49, 2.57, 2.55]}, "Ti": {"mean_bond_A": 1.93, "shortest_bond_A": 1.809, "coordination": 5.2, "largest_shift_A": 0.25, "mean_PBEsol_born_charge_along_a_b_c_e": [5.51, 6.04, 6.72]}, "O": {"largest_shift_A": 0.42, "mean_PBEsol_born_charge_along_a_b_c_e": [-2.7, -2.87, -3.07]}}, "framework's_bonds": {"ideal": 48, "lost": 0, "new": 0}, "valence_edge": {"over_the_mean_potential_at_the_oxygen_cores_eV": 122.19, "elements'_shares": {"O": 0.98}}, "conduction_edge": {"over_the_mean_potential_at_the_oxygen_cores_eV": 124.87, "elements'_shares": {"Ti": 0.91, "O": 0.06}}}, "changes": {"from": "perovskite SrTiO₃ with 4 Ca for Sr in 8 formula units, with its cations in a quasi-random order, as a (001) film at 0% biaxial strain", "1000 over the static permittivity normal to the film": {"r²SCAN+rVV10": 9.6, "PBEsol": 9.8, "LDA": 8.8, "methods_agree_on_the_sign": "yes"}, "1000 over the mean static permittivity": {"r²SCAN+rVV10": 13.4, "PBEsol": 11.3, "LDA": 10.5, "methods_agree_on_the_sign": "yes"}, "the permittivity between fields of ±1 MV/cm normal to the film": {"r²SCAN+rVV10": -79.6, "PBEsol": -81.9, "LDA": -59.0, "methods_agree_on_the_sign": "yes"}, "the gap, in eV": {"r²SCAN+rVV10": 0.22, "PBEsol": 0.23, "LDA": 0.15, "HSE06": 0.24, "dielectric-dependent hybrid": 0.33, "methods_agree_on_the_sign": "yes"}}, "r²SCAN+rVV10_structure": {"cell_A": [[7.89, 0.0, 0.0], [0.0, 7.89, 0.0], [0.0, 0.0, 7.588]], "fractional_positions": {"Sr": "0.9980 0.0152 0.0000; 0.9978 0.0013 0.5000; 0.9946 0.5000 0.5000; 0.4955 0.0017 0.0000", "Ca": "0.9402 0.4995 0.0000; 0.4445 0.0010 0.5000; 0.4945 0.5028 0.0000; 0.4957 0.5299 0.5000", "Ti": "0.2446 0.2661 0.2470; 0.2446 0.2661 0.7530; 0.2379 0.7503 0.2431; 0.2379 0.7503 0.7569; 0.7309 0.2536 0.2580; 0.7309 0.2536 0.7420; 0.7372 0.7610 0.2546; 0.7372 0.7610 0.7454", "O": "0.3017 0.2569 0.0000; 0.0132 0.2827 0.2145; 0.2329 0.9922 0.2390; 0.2266 0.2340 0.5000; 0.0132 0.2827 0.7855; 0.2329 0.9922 0.7610; 0.3057 0.7340 0.0000; 0.0099 0.7145 0.2120; 0.2971 0.4968 0.2650; 0.2267 0.7512 0.5000; 0.0099 0.7145 0.7880; 0.2971 0.4968 0.7350; 0.7245 0.2602 0.0000; 0.5069 0.2128 0.2870; 0.7806 0.9952 0.2377; 0.7969 0.2417 0.5000; 0.5069 0.2128 0.7130; 0.7806 0.9952 0.7623; 0.7180 0.7277 0.0000; 0.5094 0.7779 0.2932; 0.7208 0.4946 0.2629; 0.7962 0.7477 0.5000; 0.5094 0.7779 0.7068; 0.7208 0.4946 0.7371"}}, "notes_on_the_results": {"doubts": ["The dopants have one of several orientations to the film, the same at every strain. In the stress-free cell, PBEsol's permittivity is 127 normal to this plane, and 36.5 to 355 over the planes that are equivalent without dopants or distortions.", "In r²SCAN+rVV10, PBEsol and the LDA the cell is polar, so its permittivity may be a frozen ferroelectric's, and far from that at room temperature."]}, "run_times": ["a search with the learned potential PET-MAD, 2 runs (40 atoms): 148 to 189 s each on 16 vCPUs (AMD EPYC, Intel Xeon).", "PBEsol relaxation in VASP, 6 runs (40 atoms): 279 to 448 s each on 32 vCPUs (AMD EPYC, Intel Xeon).", "PBEsol forces on displaced atoms in VASP, 13 runs (40 atoms): 858 to 2,093 s each on 32 vCPUs (AMD EPYC, Intel Xeon).", "r²SCAN+rVV10 relaxation in VASP, 2 runs (40 atoms): 1,253 to 1,274 s each on 32 vCPUs (AMD EPYC, Intel Xeon).", "PBEsol permittivity and Born charges by perturbation theory in VASP, 3 runs (40 atoms): 1,386 to 2,744 s each on 32 vCPUs (AMD EPYC, Intel Xeon).", "r²SCAN+rVV10 forces on displaced atoms in VASP, 10 runs (40 atoms): 887 to 1,566 s each on 32 vCPUs (AMD EPYC, Intel Xeon).", "r²SCAN+rVV10 relaxation under constant forces in VASP (40 atoms): 1,382 s on 32 vCPUs (Intel Xeon).", "r²SCAN+rVV10 levels on a fine mesh in VASP (40 atoms): 1,002 s on 32 vCPUs (AMD EPYC).", "PBEsol relaxation under constant forces in VASP (40 atoms): 277 s on 32 vCPUs (Intel Xeon).", "PBEsol levels on a fine mesh in VASP, 3 runs (40 atoms): 520 to 565 s each on 32 vCPUs (AMD EPYC).", "LDA relaxation in VASP, 2 runs (40 atoms): 233 to 902 s each on 32 vCPUs (AMD EPYC, Intel Xeon).", "LDA forces on displaced atoms in VASP, 5 runs (40 atoms): 241 to 1,967 s each on 32 vCPUs (AMD EPYC).", "LDA permittivity and Born charges by perturbation theory in VASP (40 atoms): 1,394 s on 32 vCPUs (Intel Xeon).", "LDA relaxation under constant forces in VASP (40 atoms): 250 s on 32 vCPUs (Intel Xeon).", "LDA levels on a fine mesh in VASP (40 atoms): 465 s on 32 vCPUs (AMD EPYC).", "HSE06 single point in VASP, 2 runs (40 atoms): 951 to 1,207 s each on 32 vCPUs (AMD EPYC).", "dielectric-dependent hybrid single point in VASP (40 atoms): 652 s on 32 vCPUs (Intel Xeon)."]}